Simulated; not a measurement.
{"formula": "BaRh2In2", "space_group": "Fddd", "property": "orbital make-up of the electronic states", "method": {"name": "r²SCAN, with Löwdin's projections of the states", "program": "our DFT code", "known_error": "In our tests on 61 crystals, our DFT code and VASP agreed within 0.05 eV on a centre and 1 point on a share nine times in ten, but another choice of orbitals often changes a share by 10 to 60% of itself, and typically moves a centre by 0.1 eV, or by 0.3 for an early metal's d and 0.7 for a metal's p."}, "notes": ["Our DFT code projects the states on free atoms' orbitals, made orthogonal by Löwdin's method, and our own script averages over energy, so counts and shares are approximate.", "A shell's centre is the mean energy of the middle 80% of its filled states, over all its element's atoms, and its marks are the means around their 10% and 90% points. Its count includes its share of the bonds, so a formally empty shell has one too.", "Energies are from the Fermi level, and states are counted down to −12 eV, or −17 for Ba 5p, In 5s and In 5p. A shell may have gaps between its marks, so its centre is a mean and needn't be a level. Weight in a distant band can pull a mark far out, and the centre too.", "Densities of states are of both spins, and are converged to about 5%, except beside narrow peaks and in dips. Those at the Fermi level are averaged over about 0.1 eV, so beside a steep edge they take in its tail.", "The rest of the states lies in shells that aren't named, such as most elements' outer s, or in no orbital, as between the atoms. Most metals' empty p shells aren't projected on, so their neighbours' counts and shares take in part of that weight.", "The empty d shell of Ba is projected on for the shares, and not for the counts.", "The d shell of Ba is wide enough to take in part of the neighbours' states, so its weight at the Fermi level can be too high.", "These states are calculated without spin–orbit coupling, which would split Ba 5p and In 5p."], "caution": "The crystal's structure or ground state is in some doubt; see the notes after the results.", "structure": {"origin_choice": 2, "cell": {"a": 5.987, "b": 11.534, "c": 14.373}, "sites": [["Ba", "8a", 0.125, 0.125, 0.125], ["Rh", "16g", 0.125, 0.125, 0.5137], ["In", "16f", 0.125, 0.4417, 0.125]], "relaxed_in": "r²SCAN", "starting_structure": "a calculated one from the Alexandria database"}, "values": {"filled_shells": {"Ba 5p": {"electrons_per_atom": 5.9, "centre_eV": -13.67, "lower_mark_eV": -13.8, "upper_mark_eV": -13.3}, "Rh 4d": {"electrons_per_atom": 8.6, "centre_eV": -1.96, "lower_mark_eV": -3.3, "upper_mark_eV": -1.1}, "In 5s": {"electrons_per_atom": 1.3, "centre_eV": -5.78, "lower_mark_eV": -7.0, "upper_mark_eV": -2.7}, "In 5p": {"electrons_per_atom": 2.1, "centre_eV": -2.47, "lower_mark_eV": -5.9, "upper_mark_eV": -0.6}}, "states_at_the_fermi_level_per_eV_per_atom": 0.1, "mean_states_per_eV_per_atom_in_ranges_from_the_fermi_level": {"−1.5 to 0 eV": 0.85, "−0.3 to 0 eV": 0.13, "0 to 0.3 eV": 0.38, "0 to 1.5 eV": 0.63}, "shares_at_the_fermi_level_percent": {"Rh 4d": 40, "In 5p": 27, "Ba 5d": 18, "In 5s": 6, "the rest": 9}, "states_at_the_fermi_level_per_eV_per_atom_of_its_element": {"Ba 5d": 0.089, "Rh 4d": 0.1, "In 5s": 0.015, "In 5p": 0.069}}, "ground_state": {"method": "r²SCAN", "program": "our DFT code", "energy_above_hull_meV_per_atom": 10, "magnetic_order": "none"}, "notes_on_the_results": {"notes": ["Within 1.5 eV of the Fermi level the density of states, per eV and atom and averaged over about 0.1 eV, is highest (2.66) at the lower end of that range. Within 1.5 eV of the Fermi level it is lowest (0.069) at −0.10 eV.", "The remaining notes are on the crystal's structure and ground state.", "The ground state's bands, in r²SCAN, touch or overlap only slightly, and that functional can close a real gap."]}, "run_times": {"this_property": ["Our DFT code, r²SCAN single point with density of states, 2 runs (10 atoms, 7×7×7 k-mesh, 13×13×13 k-mesh for the density of states): 55 to 70 s each on 16 vCPUs (AMD EPYC).", "Of these, the runs added for the analysis of the shells (methods run: r²SCAN) used 19 vCPU-minutes.", "Of these, the runs added for the analysis of the Fermi level (methods run: r²SCAN) used 15 vCPU-minutes.", "A calculation may also rest on runs that weren't added for it."]}}